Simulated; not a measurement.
{"formula": "MnO", "space_group": "Fm-3m", "property": "the elastic constants, and the bulk, shear and Young's moduli", "method": {"name": "small strains, starting from the crystal as relaxed in revPBE", "program": "our DFT code", "run_in": "revPBE", "as_run": ["Our DFT code strained the relaxed crystal, in revPBE."], "in_general": "The cell is strained slightly along each independent direction, its atoms are relaxed, and the elastic constants are read from the stresses, in the ground state's own method and magnetic order. The moduli are Hill's means for a dense polycrystal at 0 K. They say how a perfect crystal gives at first, and nothing of when it yields or breaks. Our DFT code, VASP or ABINIT gives the forces and stresses, and our own scripts fit the constants to them. Outside our DFT code they also relax the atoms, and they correct VASP's stress for its cutoff."}, "notes": ["Our DFT code strained the relaxed crystal, in revPBE."], "structure": {"cell": {"a": 4.475}, "sites": [["Mn", "4a", 0, 0, 0], ["O", "4b", 0.5, 0.5, 0.5]], "relaxed_in": "revPBE", "starting_structure": "a measured one from the Crystallography Open Database"}, "values": {"bulk_modulus_in_GPa": 138, "shear_modulus_in_GPa": 42, "Young's_modulus_in_GPa": 115}, "notes_on_the_results": {"notes": ["Elastic constants in GPa (atoms relaxed under strains of about 1%, averaged over magnetic domains): C₁₁ = 171, C₁₂ = 122, C₄₄ = 60.9.", "A polycrystal, by Hill's mean: bulk modulus 138 GPa, shear modulus 42.1 GPa, Young's modulus 115 GPa, Poisson's ratio 0.36."]}, "run_times": {"this_calculation": ["Our DFT code, revPBE relaxation in a fixed cell for the elastic constants, 4 runs (4 atoms, 1,323 k-points, spin-polarised, 1 step): 3 to 4 s each on 16 vCPUs, summing to 13 s.", "Our DFT code, revPBE relaxation in a fixed cell for the elastic constants (4 atoms, 1,323 k-points, spin-polarised, 1 step): 3 s on 4 vCPUs (Intel Xeon).", "Together these used 3.7 vCPU-minutes."]}}